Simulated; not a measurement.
{"formula": "La2AuSn3", "space_group": "Fmmm", "property": "Mössbauer parameters", "of": {"nucleus": "119Sn"}, "method": {"name": "r²SCAN", "program": "dft", "known_error": "In our tests its isomer shifts missed 27 measured ones by 0.12 mm/s on average, and its splittings were typically a quarter off, and too large for tin(II)."}, "notes": ["The parameters are for atoms at rest. Velocities are for the γ ray of 23.87 keV. The splitting has the sign of eQVzz, for the excited level's tabulated quadrupole moment Q of −132 mb (Stone, IAEA, INDC(NDS)-0833, 2021). A site's number counts its element's sites in the structure's order.", "The isomer shift is against CaSnO₃ or SnO₂, from the density at the nucleus by a straight line that is fitted to the measured shifts of 27 sites. How well it ranks similar crystals hasn't been tested.", "Spin–orbit coupling is left out, which can move the gradients at and beside Au and Sn. In our tests it moved some heavy elements' by next to nothing, and Bi's in Bi₂Se₃ by over half.", "Where the asymmetry is near 1, the signs and Vzz's axis say little."], "structure": {"cell": {"a": 9.465, "b": 8.844, "c": 16.313}, "sites": [["La", "8f", 0.25, 0.25, 0.25], ["La", "8h", 0, 0.2436, 0], ["Au", "8i", 0, 0, 0.3297], ["Sn", "8i", 0, 0, 0.1677], ["Sn", "16n", 0.2626, 0, 0.0855]], "relaxed_in": "r²SCAN", "starting_structure": "a guess, made by putting other elements into a known structure and scaling its cell"}, "values": {"sites": {"Sn1": {"isomer_shift_mm_per_s": 1.81, "quadrupole_splitting_mm_per_s": 1.47, "Vzz_1e21_V_per_m2": -15.8, "asymmetry": 0.89, "Vzz_axis": "along b"}, "Sn2": {"isomer_shift_mm_per_s": 1.81, "quadrupole_splitting_mm_per_s": 1.15, "Vzz_1e21_V_per_m2": -12.6, "asymmetry": 0.79, "Vzz_axis": "along b"}}, "mean_isomer_shift_mm_per_s": 1.81}, "ground_state": {"method": "r²SCAN", "program": "dft", "energy_above_hull_meV_per_atom": 64, "magnetic_order": "none"}, "notes_on_the_results": {"notes": ["By Löwdin's projections, Sn1's valence shell holds 1.35 s and 3.01 p electrons, of which the p orbital along the axis of Vzz holds 1.19 electrons, and the two across it 0.91 each on average; Sn2's valence shell holds 1.35 s and 2.96 p electrons, of which the p orbital along the axis of Vzz holds 1.14 electrons, and the two across it 0.91 each on average. These counts move charge from anions to cations, so they compare only between sites with like neighbours, and to about 0.03 electron. In our tests such counts followed large changes of a gradient, but not always those of about 10%. In a few test crystals an s electron was worth about +3.6 mm/s of shift, and a p electron −0.4."]}, "run_times": {"this_property": ["r²SCAN single point with electric field gradients, 2 runs (12 atoms): 15 s (256 k-points) and 24 s (576 k-points) on 16 vCPUs (AMD EPYC).", "r²SCAN single point (12 atoms, 256 k-points): 18 s on 16 vCPUs (AMD EPYC).", "Together these used 15 vCPU-minutes."]}}